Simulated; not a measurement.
{"formula": "Cs2Te2", "space_group": "Pbam", "property": "point defect", "of": {"defect": "Sb on Te's site"}, "method": {"name": "HSE06 supercell at one k-point, with the atoms held where r²SCAN+rVV10 left them after a search in PBEsol, and corrected for its size", "program": "VASP 6.6.1, with our DFT code for the band gap and the permittivities, and pydefect 0.10.1 for the correction", "known_error": "Only two deep acceptors' levels were checked, which were 0.06 and 0.13 eV deeper than measured."}, "notes": ["Charges from +1 to −1 were calculated, in a supercell of 48 atoms whose images lie 12.1 Å apart. There, at one mean-value k-point, away from Γ, VASP relaxed eleven defect structures with PBEsol, and then, with r²SCAN+rVV10, the best at each charge that the defect held. A relaxation stops, often at its first step in the second functional, once it is predicted to gain under 4 meV more in the first or 8 meV in the second, and that gain is counted. One that runs out of steps may have up to 50 meV left. The size correction (after Kumagai and Oba) uses a static permittivity of 6.8 to 9.4 by axis.", "Each charge's spin was chosen at a k-point that splits degenerate levels, and in PBEsol unless another came close there, so a higher one may be the true one. Only the nearest neighbours are listed, so longer bonds may be left out.", "The remaining notes are on the crystal's structure and ground state.", "The gap in r²SCAN+rVV10 is typically 20 to 30% too narrow, by our tests."], "caution": "Some of these results are doubtful; see the notes after them.", "structure": {"cell": {"a": 6.075, "b": 11.538, "c": 4.993}, "sites": [["Cs", "4g", 0.1645, 0.1379, 0], ["Te", "4h", 0.1374, 0.4024, 0.5]], "relaxed_in": "r²SCAN+rVV10", "starting_structure": "a calculated one from the Materials Project"}, "values": {"host_band_gap_eV": 1.83, "stable_charges": [1, 0, -1], "transition_levels": [{"charges": "+1/0", "above_valence_band_eV": 0.0, "below_conduction_band_eV": 1.83}, {"charges": "0/-1", "above_valence_band_eV": 0.87, "below_conduction_band_eV": 0.96}]}, "ground_state": {"method": "r²SCAN+rVV10", "program": "our DFT code", "energy_above_hull_meV_per_atom": 0, "magnetic_order": "none"}, "notes_on_the_results": {"notes": ["VASP then ran HSE06 on three of the defect's structures and on the perfect cell, with the atoms held. Those are the states that were stable in r²SCAN or might become so, and the hybrid hasn't tested any other charge. The valence-band top is the perfect cell's highest level, moved by r²SCAN's step from its k-point to the true top, and the gap of 1.8 eV is HSE06's by our DFT code. These values leave out spin–orbit coupling, which narrows the ground state's gap by 0.06 eV.", "As the Fermi level rises through the gap, the defect's charge goes from +1 to 0, then −1. (+1/0) lies 0.00 eV above the valence-band top and 1.83 eV below the conduction-band bottom. (0/−1) lies 0.87 eV above the valence-band top and 0.96 eV below the conduction-band bottom.", "Counting from the valence-band top, the study from r²SCAN+rVV10's energies, in the same gap, has (+1/0) at 0.05 eV; (0/−1) at 0.90 eV.", "At a charge of −1, it has 2 Te at 2.83 to 2.92 Å, where Te had 1 Te at 2.80 Å, and lies 0.6 Å off the site, and one Te atom has moved 1.1 Å towards the defect's site. At a charge of 0, with one unpaired electron and 60% of the atoms' spin on one Sb, it has 2 Te at 2.75 to 2.84 Å, where Te had 1 Te at 2.80 Å, and lies 0.7 Å off the site, and one Te atom has moved 1.1 Å towards the defect's site. At a charge of +1, with two unpaired electrons and 63% of the atoms' spin on one Sb, it has 1 Te at 2.70 Å, where Te had 1 Te at 2.80 Å.", "In r²SCAN another spin lay about as low at a charge of +1. The hybrid wasn't run with that spin, so such a charge may be more stable than it seems here.", "The level (+1/0) lies so near the valence-band top that the charge +1 may not be stable.", "The remaining notes are on the crystal's structure and ground state.", "Only estimates put some other structures of this formula higher, so one may still be lower. They rest on stored DFT results in our DFT code's r²SCAN and VASP's r²SCAN, shifted by a fit to the scale of our DFT code's r²SCAN+rVV10. Only the shift depends on structures that a learned potential relaxed."]}, "run_times": {"this_property": ["Our DFT code, r²SCAN single point, 2 runs (8 atoms): 5 s (24 k-points) and 7 s (120 k-points) on 4 vCPUs (AMD EPYC 9R45).", "Our DFT code, r²SCAN single point with band energies, 4 runs (8 atoms): from 5 s (24 k-points, bands at 17 k-points) to 22 s (24 k-points, bands at 71 k-points) on 4 vCPUs, summing to 65 s.", "Our DFT code, HSE06 single point with band energies (8 atoms, 64 k-points, bands at 3 k-points): 1.8 min on 32 vCPUs (AMD EPYC).", "Our DFT code, r²SCAN DFPT Γ-point phonons, permittivity and Born charges with their ground state (8 atoms, 64 k-points, further k-points of its own for the field's response): 3.8 min on 4 vCPUs (Intel Xeon 6975P-C).", "pydefect, finite-size charge corrections, 13 runs: 2 to 3 s each on 4 vCPUs, summing to 29 s.", "Its runs, timed or not, include those on the perfect crystal, and the semilocal search for the defect's structures."]}}